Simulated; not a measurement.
{"formula": "ScRuPtGa", "space_group": "F-43m", "property": "Mössbauer parameters", "of": {"nucleus": "99Ru"}, "method": {"name": "r²SCAN", "program": "dft", "known_error": "In our tests its isomer shifts missed 11 measured ones by 0.06 mm/s on average, of a range of 1.9."}, "notes": ["The parameters are for atoms at rest. Velocities are for the γ ray of 89.4 keV.", "The isomer shift is against Ru metal, from the density at the nucleus by a straight line that is fitted to the measured shifts of 11 sites. Four of those are complex ions, which we calculated in salts of our own choice.", "The values leave out spin–orbit coupling."], "values": {"sites": {"Ru": {"isomer_shift_mm_per_s": -0.63, "quadrupole_coupling_mm_per_s": 0}}}, "structure": {"cell": {"a": 6.235}, "sites": [["Sc", "4a", 0, 0, 0], ["Ru", "4c", 0.25, 0.25, 0.25], ["Pt", "4d", 0.75, 0.75, 0.75], ["Ga", "4b", 0.5, 0.5, 0.5]], "relaxed_in": "r²SCAN", "starting_structure": "a calculated one from the Open Quantum Materials Database"}, "ground_state": {"method": "r²SCAN", "program": "dft", "energy_above_hull_meV_per_atom": 0, "magnetic_order": "none"}, "notes_on_the_results": {"notes": ["By Löwdin's projections, Ru's d orbitals hold 7.60 electrons. These counts move charge from anions to cations, so they compare only between sites with like neighbours, and to about 0.03 electron."]}, "run_times": {"this_property": ["r²SCAN single point with electric field gradients, 2 runs (4 atoms): 16 s (19×19×19 k-mesh) and 26 s (25×25×25 k-mesh) on 4 vCPUs (AMD EPYC).", "r²SCAN single point (4 atoms, 15×15×15 k-mesh): 12 s on 4 vCPUs (AMD EPYC).", "Together these used 3.6 vCPU-minutes."]}}